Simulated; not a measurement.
{"formula": "InF3", "space_group": "Pm-3m", "property": "refractive index and optical absorption", "method": {"name": "r²SCAN by independent particles, moved to HSE06's gap, without excitons, local fields, phonons or spin–orbit coupling", "program": "dft", "known_error": "In our tests on 54 crystals with direct gaps over 1.2 eV, it missed the refractive index measured below the gap by 3% on average, while Abbe numbers were about a quarter too high, and absorption near the edge was often only half the measured."}, "notes": ["The onsets rest on HSE06's gap, which is too narrow in such halides, and leave out excitons, which lower a real edge and so take back part of that error. In our tests on five, that gap lay from 1.5 eV under the measured edge of absorption to 0.3 above it.", "The remaining notes are on the crystal's structure and ground state.", "The gap of a halide in r²SCAN is typically 25 to 35% too narrow, by our tests."], "structure": {"cell": {"a": 4.136}, "sites": [["In", "1a", 0, 0, 0], ["F", "3d", 0.5, 0, 0]], "relaxed_in": "r²SCAN", "starting_structure": "a calculated one from the Open Quantum Materials Database"}, "values": {"refractive_index_at_long_wavelengths": 1.39, "electronic_permittivity": 1.94, "refractive_index_at_589_nm": 1.4, "abbe_number": 76, "onset_of_direct_absorption_at_1_per_μm_eV": 6.98, "onset_above_band_gap_eV": 0.83, "onset_of_direct_absorption_at_10_per_μm_eV": 7.58, "direct_absorption_at_589_nm_per_μm": 0, "efficiency_of_an_ideal_solar_cell_0.5_μm_thick_by_direct_absorption_percent": 0.0}, "measured": ["Measured on InF3 (R-3c): refractive index 1.453 (at 589 nm, only one index listed).", "Measured on InF3 (R-3c): refractive index 1.453 (at 589 nm)."], "ground_state": {"method": "r²SCAN", "program": "dft", "energy_above_hull_meV_per_atom": 18, "magnetic_order": "none"}, "notes_on_the_results": {"notes": ["Every transition is moved up by 1.46 eV, which makes the least direct gap 6.90 eV, as in HSE06. The band gap in HSE06 is 6.14 eV, and without phonons nothing is absorbed between the two.", "The transition across r²SCAN's least direct gap, at Γ, is forbidden or nearly so: its Kane energy 2|p|²/m is under 0.01 eV. The first transition at that point whose mean Kane energy is 1 eV or more lies 0.08 eV higher.", "Up to 14 eV, the mean ε₂, smoothed, has peaks of 1.4 at 10.2 eV, 0.88 at 11.9 eV and 1.3 at 13.2 eV.", "The remaining notes are on the crystal's structure and ground state.", "The crystal's relaxation began in space group R-3m with 4 atoms in the primitive cell, and ended within 0.03 Å of the higher symmetry of space group Pm-3m.", "The crystal lies 18 meV per atom above another structure of this formula, a measured one (COD 1535574) in space group R-3c."]}, "run_times": {"this_property": ["HSE06 single point with band energies, 2 runs (4 atoms, 5×5×5 k-mesh): 7 s (bands at 2 k-points) and 7 s (bands at 1 k-point) on 16 vCPUs (AMD EPYC).", "r²SCAN single point with independent-particle optics, 2 runs (4 atoms, 256 k-points): 2 s (1 k-point for the optics, 10 empty bands) and 7 s (15 empty bands) on 4 vCPUs (AMD EPYC).", "Together these used 4.3 vCPU-minutes."]}}